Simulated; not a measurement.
{"material": "amorphous SiO₂/largely crystalline HfO₂ with an oxide layer of Sr, at 3.6×10¹⁴ cations/cm²", "family": "thinner and thicker dipole layers between amorphous silica and largely crystalline hafnia", "design": {"dopant": "Sr", "codopant": null, "share": 50, "cations": 4}, "added_cations_1e14_per_cm2": {"Sr": 3.63}, "method": "Learned potentials made this structure. NEP89 quenched the two films, and PET-MAD relaxed them, and then, with every mass set to 25 u, melted the middle of the stack at 5000 K, held it at 3200 K for 4.5 ps, cooled it to 1400 K in 9 ps and then to 100 K, and relaxed it. r²SCAN at 500 eV (PAW, Γ point, dipole correction) then relaxed it for up to 12 steps, towards 0.12 eV/Å. Atoms tagged 0 stayed where the potentials put them, and those tagged 2 moved as one body. The undoped stacks' and crystalline oxides' values were calculated beforehand in the DFT code, with the same PAW files. A threshold shift is the vacuum step of a blank, which is the same stack with a layer of HfO₂, less this stack's. The blank's layer has as many cations as this one. What HSE06 adds to the blank is taken from a blank with eight. No cell was tested for whether bonds still join the silica to the hafnia.", "check_against_measurements": "At this dose the method failed its check. With La, Al and Y, mean shifts from the blank were 0.165 V off, where predicting no shift gives 0.166, though the three came out in the measured order. From the stack with no layer, which wasn't the check's zero, they were 0.05 V off. The measured values were interpolated or scaled from other doses, and the other elements and quantities are unchecked at this one. Measured with Sr alone, in other stacks: the most negative of five caps of unknown dose (Kirsch et al., Applied Physics Letters, 2008), whose shifts were 0.25 to 0.6 V in size (Sivasubramani et al., VLSI Symposium 2007).", "limits": "There is no silicon channel, gate metal or fixed charge, and the layer was put at the interface by hand. The potentials have no explicit long-range electrostatics. PET-MAD's energies favour large dipoles more than r²SCAN's do, so it probably exaggerates differences between layers. The slab's free faces can set its gap. The melt's height is fixed by an assumed volume for each oxide, which the added thickness mostly repeats.", "note": "This is one small glass. Its step scatters from glass to glass by 0.6 to 1.2 V, depending on the layer, so only the mean of many is a prediction. A state's shares are as the DFT code divides it among the atoms, and another division would give other shares.", "zero_of_the_shifts": "The blank only adds HfO₂ to HfO₂, which should shift nothing, yet its vacuum step lies 0.21 ± 0.05 V from that of the stack with no layer, for an unknown cause. So the zero of these shifts is unsure by about that much, and those from the blank were mostly more negative than the measured ones.", "threshold_shift_of_all_cells_V": {"mean": -0.639, "standard_error": 0.076, "cells": 128, "mean_from_the_stack_with_no_layer": -0.425}, "r2SCAN": {"vacuum_step_hafnia_less_silica_eV": -0.833, "slab_gap_eV": 4.491, "highest_filled_state_shares": {"O": 0.95, "Si": 0.0, "Hf": 0.04, "Sr": 0.0}, "lowest_empty_state_shares": {"O": 0.4, "Si": 0.0, "Hf": 0.6, "Sr": 0.0}, "threshold_shift_V": -0.782, "largest_force_left_eV_per_angstrom": 0.051, "dopants": {"Sr": {"effective_coordination_number": 5.01, "oxygen_bond_angstrom": 2.535, "share_of_its_oxygens_on_Si": 0.57, "share_of_its_oxygens_on_Hf": 0.67}}, "Si_O_Si_bridges": 44, "oxygens_on_one_Si": 8, "O_O_bonds": 0}, "structure_from_the_learned_potentials": {"cell_angstrom": [10.5, 10.5, 28.0], "elements": "O O Si O O O O Si O O O Si O O O Si O Si Si O O O O O O O Si O Si Si O O O Si O O Si O Si O Si O O O O Si O O Si O Si O O O O Si O O Si O O Si Si O O Si Si O Si Si O O O O Hf O O O O O O O O O Hf Hf O Hf Hf O O Hf O Hf O O O Hf O Hf Hf O O O O O O Hf Hf O O O Hf Hf O O Hf O Hf O O Hf O O O Hf O O O O Hf Hf O Hf O O O Hf O O O O Hf Hf Sr O O Sr O O Sr Sr", "tags": "10001001100001100100101100100110101011111001100111110011100001001111001122121112221222121112211211212121222122111212121122221221111222112111212111111111", "positions_angstrom": [[6.329, 9.152, 10.032], [10.329, 9.98, 5.576], [3.38, 1.358, 6.279], [6.757, 5.049, 8.472], [1.018, 9.246, 9.85], [6.169, 8.656, 5.775], [4.841, 9.188, 7.958], [4.809, 8.78, 13.729], [3.668, 5.594, 12.892], [3.032, 5.545, 5.35], [8.821, 7.913, 5.651], [7.364, 7.682, 6.319], [7.902, 3.769, 6.504], [10.137, 7.317, 12.005], [4.0, 1.762, 10.854], [0.332, 0.782, 6.394], [10.494, 8.426, 7.684], [4.396, 2.024, 9.257], [10.331, 9.633, 8.773], [9.469, 2.91, 8.5], [9.441, 3.338, 11.035], [4.723, 3.605, 9.1], [4.999, 5.87, 10.495], [5.596, 0.918, 9.171], [10.488, 4.592, 6.795], [1.016, 7.548, 5.385], [9.94, 4.011, 9.652], [3.54, 8.05, 6.013], [9.413, 3.357, 6.939], [4.114, 6.571, 11.726], [1.563, 10.343, 14.676], [0.295, 0.471, 7.997], [0.148, 0.946, 13.005], [10.304, 8.426, 6.054], [5.13, 7.651, 12.526], [1.853, 0.997, 5.958], [2.354, 8.994, 10.736], [9.386, 5.554, 9.82], [4.33, 1.219, 12.39], [7.912, 3.126, 13.106], [1.67, 0.432, 13.19], [9.912, 2.078, 6.072], [6.963, 6.157, 6.015], [6.779, 3.871, 10.792], [0.98, 4.389, 9.261], [3.625, 4.202, 6.116], [1.872, 6.428, 7.516], [1.188, 7.723, 16.329], [7.656, 8.486, 9.384], [3.668, 9.725, 10.122], [5.802, 4.651, 9.75], [1.992, 9.667, 12.176], [3.558, 1.579, 7.886], [3.666, 2.724, 5.427], [5.637, 1.944, 12.978], [5.077, 9.89, 9.349], [3.509, 8.322, 14.598], [4.324, 0.111, 5.812], [2.386, 6.914, 6.032], [5.187, 4.408, 6.484], [7.48, 7.823, 7.918], [9.112, 6.47, 11.162], [4.714, 9.126, 6.356], [2.556, 3.998, 7.34], [7.972, 7.495, 10.605], [8.088, 3.921, 11.762], [6.968, 2.126, 13.951], [2.895, 1.522, 13.11], [6.7, 4.818, 6.861], [1.29, 4.928, 7.752], [8.301, 5.476, 12.195], [8.837, 9.629, 9.377], [6.354, 5.677, 22.585], [1.104, 8.431, 20.825], [9.723, 3.334, 17.343], [1.095, 5.703, 20.633], [2.915, 4.604, 18.974], [0.26, 10.317, 16.796], [6.348, 7.18, 18.654], [4.607, 8.433, 20.813], [4.606, 0.458, 20.628], [6.354, 0.427, 22.581], [2.848, 7.464, 11.083], [2.851, 5.678, 22.579], [9.856, 9.551, 21.122], [8.102, 1.714, 22.218], [0.904, 4.55, 16.994], [8.102, 6.963, 22.215], [1.036, 0.432, 18.529], [2.604, 1.545, 18.118], [9.811, 4.592, 19.045], [4.604, 1.716, 22.212], [4.602, 3.182, 20.822], [4.358, 0.495, 18.506], [4.779, 7.225, 16.685], [9.853, 8.116, 22.65], [5.122, 2.082, 17.724], [8.278, 0.494, 18.542], [6.351, 8.118, 22.637], [4.615, 5.884, 18.424], [4.603, 6.968, 22.206], [7.908, 0.828, 14.239], [6.351, 2.868, 22.646], [7.917, 2.139, 17.507], [1.099, 3.179, 20.822], [9.85, 5.674, 22.585], [8.109, 8.428, 20.825], [9.785, 8.48, 16.829], [9.849, 4.298, 21.115], [9.85, 2.866, 22.643], [7.998, 7.33, 16.745], [8.069, 9.842, 16.931], [8.139, 6.042, 18.448], [2.85, 4.299, 21.115], [9.805, 9.651, 19.014], [2.857, 8.118, 22.636], [3.09, 8.352, 16.726], [9.857, 0.426, 22.594], [10.029, 0.548, 14.923], [4.792, 4.698, 16.759], [2.851, 2.867, 22.642], [2.856, 9.55, 21.111], [8.109, 0.452, 20.637], [4.604, 5.703, 20.63], [9.976, 7.023, 18.346], [1.102, 1.714, 22.214], [2.858, 0.426, 22.579], [6.36, 4.579, 18.938], [9.612, 8.936, 14.804], [4.576, 9.789, 16.92], [6.408, 3.431, 17.151], [6.353, 4.299, 21.116], [8.1, 3.175, 20.822], [1.1, 6.965, 22.214], [10.335, 2.309, 15.765], [10.067, 1.804, 18.682], [8.101, 5.702, 20.633], [1.168, 5.807, 18.486], [8.166, 4.656, 16.964], [2.727, 9.626, 18.882], [1.099, 0.456, 20.633], [2.851, 7.012, 18.265], [6.36, 9.551, 21.111], [6.392, 8.585, 17.1], [5.383, 5.794, 14.619], [6.133, 8.656, 14.679], [4.685, 10.152, 12.815], [1.188, 7.738, 13.799], [6.389, 3.035, 15.163], [6.364, 10.002, 18.884], [2.858, 3.21, 16.575], [7.984, 9.043, 13.056]]}, "structure_after_r2SCAN": {"cell_angstrom": [10.5, 10.5, 28.0], "elements": "O O Si O O O O Si O O O Si O O O Si O Si Si O O O O O O O Si O Si Si O O O Si O O Si O Si O Si O O O O Si O O Si O Si O O O O Si O O Si O O Si Si O O Si Si O Si Si O O O O Hf O O O O O O O O O Hf Hf O Hf Hf O O Hf O Hf O O O Hf O Hf Hf O O O O O O Hf Hf O O O Hf Hf O O Hf O Hf O O Hf O O O Hf O O O O Hf Hf O Hf O O O Hf O O O O Hf Hf Sr O O Sr O O Sr Sr", "tags": "10001001100001100100101100100110101011111001100111110011100001001111001122121112221222121112211211212121222122111212121122221221111222112111212111111111", "positions_angstrom": [[6.332, 9.181, 10.04], [10.329, 9.98, 5.576], [3.38, 1.358, 6.279], [6.757, 5.049, 8.472], [1.015, 9.296, 9.807], [6.169, 8.656, 5.775], [4.841, 9.188, 7.958], [4.367, 8.726, 13.595], [3.622, 5.433, 12.617], [3.032, 5.545, 5.35], [8.821, 7.913, 5.651], [7.364, 7.682, 6.319], [7.902, 3.769, 6.504], [10.404, 7.215, 11.477], [3.656, 1.737, 10.736], [0.332, 0.782, 6.394], [10.494, 8.426, 7.684], [4.317, 2.042, 9.261], [10.331, 9.633, 8.773], [9.469, 2.91, 8.5], [9.424, 3.378, 11.04], [4.723, 3.605, 9.1], [4.962, 5.956, 10.319], [5.527, 0.938, 9.279], [10.488, 4.592, 6.795], [1.016, 7.548, 5.385], [9.917, 4.006, 9.632], [3.54, 8.05, 6.013], [9.413, 3.357, 6.939], [3.984, 6.518, 11.536], [1.251, 10.297, 14.553], [0.295, 0.471, 7.997], [0.008, 0.879, 12.724], [10.304, 8.426, 6.054], [4.869, 7.675, 12.38], [1.853, 0.997, 5.958], [2.307, 8.938, 10.679], [9.233, 5.492, 9.639], [4.106, 1.203, 12.243], [7.762, 3.24, 13.09], [1.499, 0.374, 13.075], [9.912, 2.078, 6.072], [6.963, 6.157, 6.015], [6.76, 4.008, 10.816], [0.957, 4.417, 9.266], [3.625, 4.202, 6.116], [1.872, 6.428, 7.516], [0.585, 7.593, 16.057], [7.65, 8.509, 9.367], [3.657, 9.666, 10.13], [5.781, 4.685, 9.72], [1.945, 9.606, 12.118], [3.558, 1.579, 7.886], [3.666, 2.724, 5.427], [5.517, 1.926, 12.512], [5.048, 9.889, 9.362], [3.025, 8.226, 14.318], [4.324, 0.111, 5.812], [2.386, 6.914, 6.032], [5.187, 4.408, 6.484], [7.48, 7.823, 7.918], [9.152, 6.462, 10.962], [4.714, 9.126, 6.356], [2.556, 3.998, 7.34], [7.951, 7.502, 10.578], [8.09, 4.017, 11.754], [6.684, 2.16, 13.649], [2.723, 1.485, 13.075], [6.7, 4.818, 6.861], [1.29, 4.928, 7.752], [8.439, 5.556, 12.147], [8.824, 9.646, 9.342], [5.706, 5.519, 22.162], [0.456, 8.273, 20.402], [9.109, 3.239, 16.93], [0.448, 5.546, 20.21], [2.266, 4.456, 18.542], [-0.377, 10.196, 16.422], [5.748, 7.012, 18.309], [3.96, 8.275, 20.39], [3.959, 0.3, 20.205], [5.707, 0.269, 22.158], [2.731, 7.384, 10.888], [2.204, 5.521, 22.156], [9.209, 9.393, 20.699], [7.454, 1.556, 21.795], [0.262, 4.495, 16.57], [7.455, 6.805, 21.792], [0.401, 0.368, 18.126], [1.983, 1.454, 17.727], [9.174, 4.455, 18.618], [3.956, 1.558, 21.789], [3.955, 3.024, 20.4], [3.723, 0.396, 18.099], [4.135, 7.109, 16.416], [9.206, 7.958, 22.227], [4.512, 1.918, 17.254], [7.656, 0.382, 18.131], [5.704, 7.961, 22.214], [3.973, 5.723, 18.043], [3.956, 6.81, 21.784], [7.579, 0.828, 13.913], [5.704, 2.71, 22.223], [7.324, 2.011, 17.06], [0.452, 3.021, 20.399], [9.203, 5.516, 22.162], [7.462, 8.27, 20.402], [9.14, 8.361, 16.465], [9.201, 4.14, 20.692], [9.203, 2.708, 22.22], [7.374, 7.193, 16.351], [7.451, 9.697, 16.566], [7.512, 5.905, 18.049], [2.203, 4.141, 20.692], [9.182, 9.537, 18.594], [2.209, 7.96, 22.213], [2.464, 8.268, 16.505], [9.209, 0.268, 22.171], [9.658, 0.467, 14.552], [4.188, 4.559, 16.361], [2.204, 2.71, 22.219], [2.209, 9.393, 20.688], [7.462, 0.294, 20.214], [3.957, 5.545, 20.207], [9.321, 6.913, 17.984], [0.454, 1.557, 21.791], [2.21, 0.269, 22.156], [5.728, 4.404, 18.541], [9.115, 8.879, 14.391], [3.976, 9.681, 16.554], [5.788, 3.289, 16.777], [5.706, 4.142, 20.694], [7.452, 3.017, 20.399], [0.453, 6.807, 21.791], [9.937, 2.205, 15.44], [9.429, 1.706, 18.283], [7.453, 5.544, 20.21], [0.535, 5.724, 18.074], [7.534, 4.543, 16.535], [2.083, 9.493, 18.41], [0.452, 0.298, 20.21], [2.233, 6.896, 17.998], [5.713, 9.393, 20.688], [5.767, 8.469, 16.791], [5.139, 5.727, 14.443], [5.643, 8.563, 14.592], [4.508, 10.165, 12.774], [0.733, 7.718, 13.576], [5.873, 2.972, 14.778], [5.733, 9.883, 18.495], [2.195, 3.103, 16.103], [7.284, 9.096, 12.809]]}, "run_times": ["melt and quench of 2 cells with the learned potential PET-MAD, 64 runs (152 atoms): 2,214 to 6,472 s each on 4 vCPUs (AMD EPYC, Intel Xeon).", "r²SCAN relaxation, 128 runs (152 atoms): 79 to 532 s each on 16 vCPUs (AMD EPYC, Intel Xeon).", "HSE06 single point, 4 runs (152 atoms): 392 to 471 s each on 16 vCPUs (AMD EPYC)."]}